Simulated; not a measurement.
{"material": "amorphous SiO₂/largely crystalline HfO₂ with an oxide layer of 75% Th and 25% Sr", "family": "dipole layers between amorphous silica and largely crystalline hafnia", "design": {"dopant": "Sr", "codopant": "Th", "share": 75}, "added_cations_1e14_per_cm2": {"Sr": 1.81, "Th": 5.44}, "method": "Learned potentials made this structure. NEP89 quenched the two films, and PET-MAD relaxed them, and then, with every mass set to 25 u, melted the middle of the stack at 5000 K, held it at 3200 K for 4.5 ps, cooled it to 1400 K in 9 ps and then to 100 K, and relaxed it. r²SCAN at 500 eV (PAW, Γ point, dipole correction) then relaxed it for up to 12 steps, towards 0.12 eV/Å. Atoms tagged 0 stayed where the potentials put them, and those tagged 2 moved as one body. The undoped stacks' and crystalline oxides' values were calculated beforehand in the DFT code, with the same PAW files. A threshold shift is the vacuum step of a blank, which is the same stack with a layer of HfO₂, less this stack's.", "check_against_measurements": "This method missed its check: for six elements, differences between mean shifts were 0.32 V off, where 0.25 was allowed and predicting no change gives 0.44. That supports a large change's direction, and not its size. The other quantities are unchecked. Measured with Sr alone, in other stacks: the most negative of five caps of unknown dose (Kirsch et al., Applied Physics Letters, 2008), whose shifts were 0.25 to 0.6 V in size (Sivasubramani et al., VLSI Symposium 2007). No measured shift was compared for Th.", "limits": "There is no silicon channel, gate metal or fixed charge, and the layer was put at the interface by hand. The potentials have no explicit long-range electrostatics. PET-MAD's energies favour large dipoles more than r²SCAN's do, so it probably exaggerates differences between layers. The slab's free faces can set its gap. The melt's height is fixed by an assumed volume for each oxide, which the added thickness mostly repeats.", "note": "This is one small glass. Its step scatters from glass to glass by 0.6 to 1.2 V, depending on the layer, so only the mean of many is a prediction. A state's shares are as the DFT code divides it among the atoms, and another division would give other shares.", "zero_of_the_shifts": "The blank only adds HfO₂ to HfO₂, which should shift nothing, yet its vacuum step lies 0.26 ± 0.05 V from that of the stack with no layer, for an unknown cause. So the zero of these shifts is unsure by about that much, and those from the blank were mostly more negative than the measured ones.", "threshold_shift_of_all_cells_V": {"mean": -0.555, "standard_error": 0.072, "cells": 128, "mean_from_the_stack_with_no_layer": -0.291}, "r2SCAN": {"vacuum_step_hafnia_less_silica_eV": -1.139, "slab_gap_eV": 4.243, "highest_filled_state_shares": {"O": 0.92, "Si": 0.0, "Hf": 0.02, "Th": 0.05, "Sr": 0.01}, "lowest_empty_state_shares": {"O": 0.39, "Si": 0.03, "Hf": 0.3, "Th": 0.27, "Sr": 0.01}, "threshold_shift_V": -0.156, "largest_force_left_eV_per_angstrom": 0.085, "dopants": {"Sr": {"effective_coordination_number": 5.34, "oxygen_bond_angstrom": 2.555, "share_of_its_oxygens_on_Si": 0.7, "share_of_its_oxygens_on_Hf": 0.2}, "Th": {"effective_coordination_number": 5.47, "oxygen_bond_angstrom": 2.334, "share_of_its_oxygens_on_Si": 0.46, "share_of_its_oxygens_on_Hf": 0.54}}, "Si_O_Si_bridges": 40, "oxygens_on_one_Si": 16, "O_O_bonds": 0}, "structure_from_the_learned_potentials": {"cell_angstrom": [10.5, 10.5, 30.0], "elements": "O O Si O O O O Si O O O Si O O O Si O Si Si O O O O O O O Si O Si Si O O O Si O O Si O Si O Si O O O O Si O O Si O Si O O O O Si O O Si O O Si Si O O Si Si O Si Si O O O O Hf O O O O O O O O O Hf Hf O Hf Hf O O Hf O Hf O O O Hf O Hf Hf O O O O O O Hf Hf O O O Hf Hf O O Hf O Hf O O Hf O O O Hf O O O O Hf Hf O Hf O O O Hf O O O O Hf Hf O Th Sr O O O Sr O O Th O Th O O O Th Th Th O O O O", "tags": "1000100110000110010010110010011010101111100110011111001110000100111100112212111222122212111221121121212122212211121212112222122111122211211121211111111111111111111111", "positions_angstrom": [[6.226, 9.089, 10.147], [10.329, 9.98, 5.718], [3.38, 1.358, 6.422], [6.757, 5.049, 8.615], [0.826, 9.284, 10.148], [6.169, 8.656, 5.918], [4.841, 9.188, 8.101], [1.911, 8.379, 10.935], [5.08, 10.444, 15.562], [3.032, 5.545, 5.493], [8.821, 7.913, 5.794], [7.364, 7.682, 6.462], [7.902, 3.769, 6.646], [8.251, 7.484, 10.642], [2.796, 2.399, 10.652], [0.332, 0.782, 6.537], [10.494, 8.426, 7.827], [3.937, 2.117, 9.507], [10.331, 9.633, 8.916], [9.469, 2.91, 8.643], [8.65, 9.157, 12.672], [4.723, 3.605, 9.243], [5.933, 2.434, 15.941], [4.615, 0.67, 10.084], [10.488, 4.592, 6.938], [1.016, 7.548, 5.528], [8.946, 3.194, 10.194], [3.54, 8.05, 6.156], [9.413, 3.357, 7.082], [5.737, 6.011, 12.478], [2.075, 8.752, 12.485], [0.295, 0.471, 8.14], [9.265, 1.841, 10.969], [10.304, 8.426, 6.196], [4.247, 6.125, 13.081], [1.853, 0.997, 6.101], [0.71, 5.192, 10.876], [5.633, 5.424, 10.953], [4.528, 8.945, 16.005], [7.589, 0.592, 16.441], [2.174, 2.846, 12.12], [9.912, 2.078, 6.214], [6.963, 6.157, 6.158], [7.308, 3.382, 10.379], [1.171, 4.686, 9.443], [3.625, 4.202, 6.26], [1.872, 6.428, 7.659], [1.614, 4.434, 12.015], [7.649, 8.506, 9.538], [3.433, 8.724, 10.288], [6.083, 4.331, 9.87], [0.999, 1.94, 12.767], [3.558, 1.579, 8.028], [3.666, 2.724, 5.57], [5.822, 8.171, 16.563], [4.734, 9.557, 9.661], [6.815, 0.868, 13.858], [4.324, 0.111, 5.954], [2.386, 6.914, 6.175], [5.187, 4.408, 6.627], [7.48, 7.823, 8.061], [8.161, 7.667, 12.3], [4.714, 9.126, 6.499], [2.556, 3.998, 7.483], [8.962, 6.481, 13.081], [9.172, 0.928, 16.616], [6.371, 0.962, 15.388], [3.643, 8.432, 14.736], [6.7, 4.818, 7.004], [1.29, 4.928, 7.895], [9.683, 4.558, 10.887], [8.772, 9.701, 9.382], [6.452, 5.658, 24.442], [1.202, 8.412, 22.682], [3.033, 8.411, 19.155], [1.194, 5.684, 22.49], [1.125, 7.326, 18.575], [3.006, 1.742, 20.527], [8.462, 4.659, 18.691], [4.706, 8.414, 22.67], [4.705, 0.439, 22.485], [6.453, 0.408, 24.438], [7.875, 4.97, 16.015], [2.95, 5.66, 24.436], [9.955, 9.532, 22.979], [8.2, 1.695, 24.075], [2.91, 4.469, 20.49], [8.201, 6.944, 24.072], [9.933, 8.62, 19.038], [2.24, 0.664, 15.147], [2.486, 4.978, 14.988], [4.702, 1.697, 24.069], [4.701, 3.163, 22.68], [4.659, 0.518, 20.358], [7.875, 2.085, 19.313], [9.952, 8.097, 24.507], [0.691, 4.706, 18.562], [1.273, 0.69, 20.345], [6.45, 8.099, 24.494], [4.687, 5.733, 20.206], [4.702, 6.949, 24.064], [7.971, 9.462, 19.14], [6.45, 2.849, 24.503], [10.002, 1.702, 20.638], [1.198, 3.16, 22.679], [9.949, 5.655, 24.442], [8.208, 8.409, 22.682], [8.28, 0.475, 20.427], [9.947, 4.279, 22.972], [9.949, 2.847, 24.5], [2.802, 3.014, 16.87], [9.973, 4.45, 20.845], [8.168, 5.703, 20.417], [2.949, 4.28, 22.972], [10.002, 9.724, 20.786], [2.955, 8.099, 24.493], [6.403, 8.262, 18.485], [9.955, 0.407, 24.451], [9.928, 3.092, 19.176], [4.933, 1.932, 18.905], [2.95, 2.848, 24.499], [2.955, 9.532, 22.968], [8.208, 0.433, 22.494], [4.703, 5.684, 22.487], [9.813, 6.993, 20.35], [1.2, 1.696, 24.071], [2.956, 0.408, 24.436], [4.92, 9.55, 19.025], [8.712, 7.464, 17.817], [6.451, 10.341, 20.981], [3.158, 3.057, 18.867], [6.452, 4.28, 22.974], [8.198, 3.156, 22.679], [1.199, 6.946, 24.071], [1.364, 9.783, 18.832], [4.58, 7.105, 18.731], [8.199, 5.683, 22.49], [1.116, 5.874, 20.221], [6.437, 4.543, 20.811], [3.003, 9.721, 20.8], [1.198, 0.437, 22.49], [6.68, 6.972, 20.024], [6.459, 9.532, 22.968], [8.453, 4.76, 14.117], [1.222, 2.14, 18.864], [2.188, 6.736, 13.856], [4.704, 4.16, 14.765], [2.855, 6.952, 20.549], [1.249, 6.782, 11.045], [3.292, 2.771, 13.303], [3.694, 0.082, 13.3], [4.767, 4.475, 18.578], [6.536, 4.902, 13.36], [1.276, 9.634, 16.25], [8.795, 2.912, 13.664], [1.414, 2.858, 15.181], [0.753, 7.587, 15.518], [9.839, 10.235, 17.506], [10.049, 0.795, 15.234], [9.925, 5.874, 16.907], [9.045, 0.897, 12.936], [6.634, 3.331, 17.935], [9.434, 2.432, 17.196], [10.369, 4.716, 15.041], [6.542, 7.418, 12.572], [3.307, 9.01, 17.12]]}, "structure_after_r2SCAN": {"cell_angstrom": [10.5, 10.5, 30.0], "elements": "O O Si O O O O Si O O O Si O O O Si O Si Si O O O O O O O Si O Si Si O O O Si O O Si O Si O Si O O O O Si O O Si O Si O O O O Si O O Si O O Si Si O O Si Si O Si Si O O O O Hf O O O O O O O O O Hf Hf O Hf Hf O O Hf O Hf O O O Hf O Hf Hf O O O O O O Hf Hf O O O Hf Hf O O Hf O Hf O O Hf O O O Hf O O O O Hf Hf O Hf O O O Hf O O O O Hf Hf O Th Sr O O O Sr O O Th O Th O O O Th Th Th O O O O", "tags": "1000100110000110010010110010011010101111100110011111001110000100111100112212111222122212111221121121212122212211121212112222122111122211211121211111111111111111111111", "positions_angstrom": [[6.24, 9.056, 10.153], [10.329, 9.98, 5.718], [3.38, 1.358, 6.422], [6.757, 5.049, 8.615], [0.838, 9.296, 10.147], [6.169, 8.656, 5.918], [4.841, 9.188, 8.101], [1.913, 8.384, 10.941], [5.361, 10.334, 15.419], [3.032, 5.545, 5.493], [8.821, 7.913, 5.794], [7.364, 7.682, 6.462], [7.902, 3.769, 6.646], [8.265, 7.382, 10.579], [2.817, 2.393, 10.618], [0.332, 0.782, 6.537], [10.494, 8.426, 7.827], [3.966, 2.111, 9.494], [10.331, 9.633, 8.916], [9.469, 2.91, 8.643], [8.844, 8.963, 12.607], [4.723, 3.605, 9.243], [6.198, 2.333, 15.633], [4.648, 0.662, 10.072], [10.488, 4.592, 6.938], [1.016, 7.548, 5.528], [8.967, 3.144, 10.192], [3.54, 8.05, 6.156], [9.413, 3.357, 7.082], [5.836, 5.906, 12.5], [2.078, 8.734, 12.492], [0.295, 0.471, 8.14], [9.334, 1.78, 10.906], [10.304, 8.426, 6.196], [4.347, 6.019, 13.105], [1.853, 0.997, 6.101], [0.709, 5.178, 10.873], [5.686, 5.374, 10.964], [4.833, 8.806, 15.774], [7.892, 0.609, 16.266], [2.266, 2.859, 12.095], [9.912, 2.078, 6.214], [6.963, 6.157, 6.158], [7.329, 3.331, 10.349], [1.17, 4.689, 9.438], [3.625, 4.202, 6.26], [1.872, 6.428, 7.659], [1.675, 4.448, 11.989], [7.662, 8.466, 9.546], [3.445, 8.736, 10.301], [6.109, 4.296, 9.863], [1.11, 1.941, 12.744], [3.558, 1.579, 8.028], [3.666, 2.724, 5.57], [6.142, 8.004, 16.254], [4.757, 9.543, 9.662], [7.054, 0.611, 13.651], [4.324, 0.111, 5.954], [2.386, 6.914, 6.175], [5.187, 4.408, 6.627], [7.48, 7.823, 8.061], [8.269, 7.51, 12.248], [4.714, 9.126, 6.499], [2.556, 3.998, 7.483], [9.074, 6.286, 12.946], [9.517, 0.757, 16.391], [6.64, 0.845, 15.17], [3.824, 8.391, 14.555], [6.7, 4.818, 7.004], [1.29, 4.928, 7.895], [9.708, 4.492, 10.902], [8.778, 9.672, 9.4], [6.896, 5.456, 24.168], [1.645, 8.21, 22.408], [3.455, 8.199, 18.907], [1.637, 5.482, 22.216], [1.514, 7.112, 18.352], [3.447, 1.522, 20.254], [8.903, 4.436, 18.448], [5.149, 8.212, 22.396], [5.148, 0.237, 22.211], [6.896, 0.206, 24.164], [8.078, 4.722, 15.937], [3.393, 5.458, 24.162], [10.398, 9.33, 22.705], [8.644, 1.493, 23.801], [3.339, 4.25, 20.205], [8.644, 6.742, 23.798], [10.313, 8.405, 18.822], [2.504, 0.622, 15.03], [2.542, 4.934, 15.035], [5.145, 1.495, 23.795], [5.144, 2.961, 22.406], [5.109, 0.302, 20.068], [8.421, 1.846, 18.942], [10.395, 7.895, 24.233], [1.104, 4.499, 18.274], [1.716, 0.479, 20.075], [6.893, 7.897, 24.22], [5.126, 5.526, 19.911], [5.145, 6.747, 23.79], [8.352, 9.21, 18.957], [6.893, 2.647, 24.229], [10.459, 1.497, 20.399], [1.641, 2.958, 22.405], [10.392, 5.453, 24.168], [8.651, 8.207, 22.408], [8.72, 0.281, 20.148], [10.39, 4.077, 22.698], [10.392, 2.645, 24.226], [3.244, 2.881, 16.641], [10.421, 4.235, 20.575], [8.578, 5.489, 20.147], [3.392, 4.078, 22.698], [10.427, 9.519, 20.528], [3.399, 7.896, 24.219], [6.841, 7.991, 18.174], [10.399, 0.204, 24.177], [10.378, 2.874, 18.93], [5.391, 1.713, 18.625], [3.393, 2.646, 24.225], [3.398, 9.329, 22.694], [8.651, 0.231, 22.22], [5.146, 5.482, 22.213], [10.212, 6.774, 20.096], [1.644, 1.493, 23.797], [3.4, 0.205, 24.162], [5.384, 9.291, 18.803], [8.991, 7.259, 17.599], [6.897, 10.232, 20.724], [3.625, 2.839, 18.611], [6.895, 4.078, 22.7], [8.642, 2.954, 22.405], [1.642, 6.744, 23.797], [1.744, 9.559, 18.577], [4.988, 6.877, 18.42], [8.643, 5.481, 22.216], [1.547, 5.659, 19.938], [6.876, 4.311, 20.548], [3.43, 9.514, 20.529], [1.641, 0.235, 22.216], [7.056, 6.73, 19.759], [6.902, 9.33, 22.694], [8.565, 4.55, 14.007], [1.666, 1.923, 18.595], [2.261, 6.572, 13.716], [4.811, 4.191, 14.944], [3.299, 6.723, 20.281], [1.259, 6.774, 11.036], [3.408, 2.819, 13.247], [3.92, 0.041, 13.172], [5.216, 4.267, 18.282], [6.619, 4.775, 13.358], [1.621, 9.481, 16.049], [8.878, 2.692, 13.664], [1.628, 2.74, 15.12], [0.951, 7.442, 15.399], [10.154, 10.11, 17.351], [10.298, 0.459, 14.99], [10.279, 5.698, 16.689], [9.247, 0.712, 12.821], [7.093, 3.119, 17.618], [9.997, 2.272, 16.832], [10.517, 4.654, 14.764], [6.656, 7.307, 12.594], [3.671, 8.869, 16.94]]}, "run_times": ["melt and quench of 2 cells with the learned potential PET-MAD, 64 runs (166 atoms): 2,112 to 5,669 s each on 4 vCPUs (AMD EPYC, Intel Xeon).", "r²SCAN relaxation, 128 runs (166 atoms): 172 to 1,540 s each on 16 vCPUs (AMD EPYC, Intel Xeon).", "HSE06 single point, 4 runs (166 atoms): 456 to 964 s each on 16 vCPUs (AMD EPYC, Intel Xeon)."]}